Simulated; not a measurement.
{"film": "amorphous In–Ga–Zn oxide (In:Ga:Zn = 3:1:1)", "defect": "an oxygen vacancy", "method": "Plane-wave PAW DFT in VASP 6.6.1, with the potentials In_d, Ga_d_GW, Zn, O and H, at 450 eV, in a periodic amorphous cell of about 72 metal atoms, made self-consistent at the one k-point (¼, ¼, ¼). Each run begins with a rough one in PBEsol, which in a charged cell gives a BRMIX warning, as it starts from neutral atoms. Every run is a single point at a structure that r²SCAN relaxed in our DFT code, in a cell that a learned potential had quenched. A defect's structure is a minimum from a search about one site. It needn't be the lowest there, nor its charge the stable one. The cell has one defect for about 100 O, and a uniform background cancels any charge. Its O are matched to the perfect film's by the least movement, which also names any vacant site, and a distance from the defect is from the nearest of that site and its H. r²SCAN and LAK are meta-GGAs, and HSE06 is a screened hybrid. A quadrupole coupling, as NMR sees it, is C_Q = eQV_zz/h, where V_zz is the largest principal value in size of the electric field gradient at the nucleus, with the atoms at rest and no spin. η is that tensor's asymmetry, from 0 to 1, and near 1 the sign of C_Q means little. Q is 2.85783 for ²H, −25.58 for ¹⁷O, 772 for ¹¹⁵In, 107 for ⁷¹Ga and 122 for ⁶⁷Zn, in mb (Pyykkö, Mol. Phys. 116, 1328, 2018), the last good to 8%. The cores are frozen, so their polarisation is left out. The atoms described are any H, any hydroxyl's O, the nearest metal to any H on metal and, where electrons are trapped, the nearby metal or pair of metals whose spheres gain most s electrons in r²SCAN. Beside an H, those must also match the metals that hold the electrons in our DFT code. If that leaves no O or no metal, the most changed one is added, which is that within 4 Å whose 1s level the defect moves most, up or down. In, Ga and Zn count as bonded to O within 2.65, 2.35 and 2.5 Å, and to H within 2.45, 2.2 and 2.25, and H to O within 1.3. Sites with no such form, which can be most of them, give no value. Two sites that lead to one form count once, and a quantity is over those that have it in all its methods.", "film's_making": "The film is modelled by 8 cubic, periodic and stoichiometric cells of 168 atoms, with no surface and no hydrogen of their own. A learned potential cooled each from a melt, at 10 K/ps from 1,900 to 700 K, at no pressure. r²SCAN relaxed the cells to zero pressure, though a cube keeps a shear stress of about 1 GPa, and aged them: it put a vacancy (neutral, and +2) or a proton at each O, or a hydride beside each metal atom, relaxed, undid that and relaxed again, and kept any form that was over 0.04 eV lower with no O–O or metal–metal bond. A wider search can still find lower ones. A sputtered or ALD film isn't made so, and its structure may differ.", "known_errors": "Against PySCF's r²SCAN with all electrons in 11 small molecules, the gradients at In, Ga and Zn were on average 10 to 12% too small with the usual potentials, and 2 to 4% with semicore ones, which free the next s and p shells. With either they were about 4% too small at O, and 3% too large at H. In four cells of amorphous InGaZnO₄, semicore potentials raised In's by 10%, Ga's by 9% and Zn's by 4%. No value here is corrected for that. In five defects' cells with the usual potentials, a cutoff of 600 eV or four k-points moved an element's in r²SCAN by under 1% on average. No larger cell was tried, and no second code has repeated a film.", "lab_check": "Against seven measured couplings of Zn, Ga and O in crystalline oxides and hydroxides, r²SCAN's median miss was 20%, which misses our bar of 15%, LAK's 20% and HSE06's 18%. r²SCAN's were 20 to 26% too small at three Ga, 43% at the one Zn, and up to 17% too large at three O. With semicore potentials, which we tried afterwards, its median miss was 18%. We found none at In or H, or in a film.", "summary_of": "Quadrupole couplings", "density_g/cm³": 6.27, "cells": 8, "the size of ¹¹⁵In's C_Q at a metal with a share of the trapped electrons at charge 0, in MHz": {"values": 39, "how_many_of_those_are_of_a_form_that": {"is shallow in r²SCAN, and may ionise in a larger cell": 9, "lies over another that a wider search found at its site": 1, "leaves a lasting rearrangement of the film": 7, "relaxes to another structure in HSE06": 2}, "mean": {"r²SCAN": 227, "LAK": 232, "HSE06": 242}, "standard_deviation": {"LAK": 97}, "most": {"r²SCAN": 519, "LAK": 525, "HSE06": 554}, "mean_by_the_atom's_neighbours,_or_for_a_hydroxyl's_H_by_its_O's": {"3 O (6 values)": {"r²SCAN": 303, "LAK": 313, "HSE06": 324}, "4 O (24 values)": {"r²SCAN": 224, "LAK": 229, "HSE06": 238}, "5 O (8 values)": {"r²SCAN": 153, "LAK": 155, "HSE06": 163}}}, "the size of ¹¹⁵In's C_Q at the most changed metal within 4 Å at charge +2, in MHz": {"values": 23, "how_many_of_those_are_of_a_form_that": {"leaves a lasting rearrangement of the film": 8, "relaxes to another structure in HSE06": 1, "lies over another that a wider search found at its site": 5}, "mean": {"r²SCAN": 292, "LAK": 288, "HSE06": 310}, "standard_deviation": {"r²SCAN": 119, "LAK": 117, "HSE06": 126}, "least": {"r²SCAN": 117, "LAK": 115, "HSE06": 124}, "most": {"r²SCAN": 645, "LAK": 634, "HSE06": 677}, "mean_by_the_atom's_neighbours,_or_for_a_hydroxyl's_H_by_its_O's": {"4 O (8 values)": {"r²SCAN": 349, "LAK": 344, "HSE06": 371}, "5 O (14 values)": {"r²SCAN": 269, "LAK": 265, "HSE06": 285}}}, "the size of ¹⁷O's C_Q at the most changed O within 4 Å at charge +2, in MHz": {"values": 34, "how_many_of_those_are_of_a_form_that": {"leaves a lasting rearrangement of the film": 10, "relaxes to another structure in HSE06": 1, "lies over another that a wider search found at its site": 5}, "mean": {"r²SCAN": 3.56, "LAK": 3.34, "HSE06": 3.72}, "standard_deviation": {"r²SCAN": 1.45, "LAK": 1.32, "HSE06": 1.52}, "least": {"r²SCAN": 1.25, "LAK": 1.12, "HSE06": 1.26}, "most": {"r²SCAN": 6.85, "LAK": 6.33, "HSE06": 7.18}, "mean_by_the_atom's_neighbours,_or_for_a_hydroxyl's_H_by_its_O's": {"In2Ga (3 values)": {"r²SCAN": 5.62, "LAK": 5.21, "HSE06": 5.87}, "In2GaZn (5 values)": {"r²SCAN": 2.99, "LAK": 2.82, "HSE06": 3.14}, "In3 (4 values)": {"r²SCAN": 5.63, "LAK": 5.16, "HSE06": 5.95}, "In4 (4 values)": {"r²SCAN": 2.67, "LAK": 2.52, "HSE06": 2.79}, "InGaZn (5 values)": {"r²SCAN": 4.07, "LAK": 3.86, "HSE06": 4.2}}}, "the size of ¹⁷O's C_Q at the most changed O within 4 Å at charge 0, in MHz": {"values": 31, "how_many_of_those_are_of_a_form_that": {"is shallow in r²SCAN, and may ionise in a larger cell": 9, "lies over another that a wider search found at its site": 1, "leaves a lasting rearrangement of the film": 5, "relaxes to another structure in HSE06": 1}, "mean": {"r²SCAN": 3.59, "LAK": 3.35, "HSE06": 3.76}, "standard_deviation": {"r²SCAN": 1.53, "LAK": 1.39, "HSE06": 1.61}, "least": {"r²SCAN": 1.0, "LAK": 0.9, "HSE06": 1.17}, "most": {"r²SCAN": 6.47, "LAK": 5.98, "HSE06": 6.8}, "mean_by_the_atom's_neighbours,_or_for_a_hydroxyl's_H_by_its_O's": {"In2Ga (3 values)": {"r²SCAN": 4.56, "LAK": 4.19, "HSE06": 4.8}, "In2GaZn (3 values)": {"r²SCAN": 3.19, "LAK": 3.02, "HSE06": 3.36}, "In3 (6 values)": {"r²SCAN": 4.96, "LAK": 4.57, "HSE06": 5.25}, "In3Ga (4 values)": {"r²SCAN": 2.49, "LAK": 2.39, "HSE06": 2.58}, "InGaZn2 (3 values)": {"r²SCAN": 2.81, "LAK": 2.68, "HSE06": 2.97}}}, "the size of ⁶⁷Zn's C_Q at the most changed metal within 4 Å at charge +2, in MHz": {"values": 8, "how_many_of_those_are_of_a_form_that": {"leaves a lasting rearrangement of the film": 2}, "mean": {"r²SCAN": 41.4, "LAK": 42.1, "HSE06": 42.2}, "standard_deviation": {"r²SCAN": 10.5, "LAK": 10.7, "HSE06": 10.3}, "least": {"r²SCAN": 21.9, "LAK": 22.3, "HSE06": 23.0}, "most": {"r²SCAN": 51.6, "LAK": 52.6, "HSE06": 51.5}, "mean_by_the_atom's_neighbours,_or_for_a_hydroxyl's_H_by_its_O's": {"3 O (3 values)": {"r²SCAN": 47.6, "LAK": 48.5, "HSE06": 48.3}, "4 O (5 values)": {"r²SCAN": 37.7, "LAK": 38.3, "HSE06": 38.6}}}, "the size of ⁷¹Ga's C_Q at a metal with a share of the trapped electrons at charge 0, in MHz": {"values": 10, "how_many_of_those_are_of_a_form_that": {"is shallow in r²SCAN, and may ionise in a larger cell": 3, "lies over another that a wider search found at its site": 1, "leaves a lasting rearrangement of the film": 1}, "mean": {"r²SCAN": 15.3, "LAK": 16.0, "HSE06": 15.9}, "standard_deviation": {"r²SCAN": 3.8, "LAK": 4.4, "HSE06": 4.0}, "least": {"r²SCAN": 9.6, "LAK": 9.3, "HSE06": 9.8}, "most": {"r²SCAN": 21.7, "LAK": 23.0, "HSE06": 22.6}, "mean_by_the_atom's_neighbours,_or_for_a_hydroxyl's_H_by_its_O's": {"3 O (7 values)": {"r²SCAN": 14.3, "LAK": 14.9, "HSE06": 14.9}, "4 O (3 values)": {"r²SCAN": 17.5, "LAK": 18.6, "HSE06": 18.2}}}}